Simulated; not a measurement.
{"formula": "Mn2(SO4)3", "space_group": "P2_1/c", "property": "electric field gradients and quadrupole couplings", "method": {"name": "r²SCAN+U (U = 1.7 eV on Mn)", "program": "dft", "known_error": "In our tests on 74 crystals, none a known magnet or with a U, 83 quadrupole couplings lay typically 10% from the measured ones, but small ones can be far off, and in four salts with nearly degenerate d orbitals Fe's Mössbauer splittings were mostly 1.6 to 3 times too large."}, "notes": ["The gradients are for atoms at rest. Vzz is the tensor's principal value of largest size. A coupling is the size of eQVzz/h, for the isotope's tabulated quadrupole moment Q (Stone, IAEA, INDC(NDS)-0833, 2021). A site's number counts its element's sites in the structure's order.", "The gradients are those of the magnetic state, whose order, uneven filling of the orbitals or slight distortion can give a site a gradient or an asymmetry that the structure's symmetry forbids. Where it makes a site's atoms differ, the largest is given. An NQR line leaves out the hyperfine field of that order, which would split it.", "The remaining notes are on the crystal's structure and ground state.", "In our tests on oxides, the gap in r²SCAN with a U missed measured ones by 0.5 eV on average, and was about as often too wide as too narrow.", "r²SCAN+U can choose the wrong magnetic order, or give one to a crystal that really has none."], "caution": "Some of these results are doubtful; see the notes after them.", "values": {"sites": {"Mn1": {"Vzz_1e21_V_per_m2": -3.85, "asymmetry": 0.16, "Vzz_axis": "at 86° to its shortest bond (to O)", "isotope": "55Mn", "quadrupole_coupling_size_MHz": 30.7, "highest_NQR_line_MHz": 9.17}, "Mn2": {"Vzz_1e21_V_per_m2": -6.05, "asymmetry": 0.65, "Vzz_axis": "towards a neighbouring O", "isotope": "55Mn", "quadrupole_coupling_size_MHz": 48.3, "highest_NQR_line_MHz": 13.5}, "S1": {"Vzz_1e21_V_per_m2": -2.42, "asymmetry": 0.91, "isotope": "33S", "quadrupole_coupling_size_MHz": 4.06, "highest_NQR_line_MHz": 2.29}, "S2": {"Vzz_1e21_V_per_m2": -2.32, "asymmetry": 0.65, "isotope": "33S", "quadrupole_coupling_size_MHz": 3.9, "highest_NQR_line_MHz": 2.08}, "S3": {"Vzz_1e21_V_per_m2": -2.27, "asymmetry": 0.33, "isotope": "33S", "quadrupole_coupling_size_MHz": 3.81, "highest_NQR_line_MHz": 1.94}, "O1": {"Vzz_1e21_V_per_m2": 15.2, "asymmetry": 0.26, "isotope": "17O", "quadrupole_coupling_size_MHz": 9.4, "highest_NQR_line_MHz": 2.78}, "O2": {"Vzz_1e21_V_per_m2": 14.4, "asymmetry": 0.34, "isotope": "17O", "quadrupole_coupling_size_MHz": 8.9, "highest_NQR_line_MHz": 2.61}, "O3": {"Vzz_1e21_V_per_m2": 13.7, "asymmetry": 0.11, "isotope": "17O", "quadrupole_coupling_size_MHz": 8.48, "highest_NQR_line_MHz": 2.54}, "O4": {"Vzz_1e21_V_per_m2": 14.1, "asymmetry": 0.07, "isotope": "17O", "quadrupole_coupling_size_MHz": 8.75, "highest_NQR_line_MHz": 2.62}, "O5": {"Vzz_1e21_V_per_m2": 15.0, "asymmetry": 0.27, "isotope": "17O", "quadrupole_coupling_size_MHz": 9.3, "highest_NQR_line_MHz": 2.75}, "O6": {"Vzz_1e21_V_per_m2": 14.8, "asymmetry": 0.45, "isotope": "17O", "quadrupole_coupling_size_MHz": 9.15, "highest_NQR_line_MHz": 2.65}, "O7": {"Vzz_1e21_V_per_m2": 15.0, "asymmetry": 0.22, "isotope": "17O", "quadrupole_coupling_size_MHz": 9.28, "highest_NQR_line_MHz": 2.76}, "O8": {"Vzz_1e21_V_per_m2": 15.3, "asymmetry": 0.14, "isotope": "17O", "quadrupole_coupling_size_MHz": 9.47, "highest_NQR_line_MHz": 2.83}, "O9": {"Vzz_1e21_V_per_m2": 13.6, "asymmetry": 0.2, "isotope": "17O", "quadrupole_coupling_size_MHz": 8.44, "highest_NQR_line_MHz": 2.51}, "O10": {"Vzz_1e21_V_per_m2": 13.4, "asymmetry": 0.16, "isotope": "17O", "quadrupole_coupling_size_MHz": 8.29, "highest_NQR_line_MHz": 2.47}, "O11": {"Vzz_1e21_V_per_m2": 14.5, "asymmetry": 0.25, "isotope": "17O", "quadrupole_coupling_size_MHz": 9.0, "highest_NQR_line_MHz": 2.67}, "O12": {"Vzz_1e21_V_per_m2": 14.6, "asymmetry": 0.36, "isotope": "17O", "quadrupole_coupling_size_MHz": 9.02, "highest_NQR_line_MHz": 2.64}}}, "structure": {"cell": {"a": 8.485, "b": 8.523, "c": 14.023, "beta": 125.84}, "sites": [["Mn", "4e", 0.1282, 0.0297, 0.3834], ["Mn", "4e", 0.3682, 0.0324, 0.117], ["S", "4e", 0.0608, 0.7439, 0.5084], ["S", "4e", 0.2357, 0.1247, 0.8473], ["S", "4e", 0.4815, 0.6225, 0.8598], ["O", "4e", 0.0281, 0.6412, 0.9179], ["O", "4e", 0.0518, 0.0323, 0.784], ["O", "4e", 0.0731, 0.6798, 0.1054], ["O", "4e", 0.098, 0.1325, 0.0548], ["O", "4e", 0.1921, 0.2042, 0.3252], ["O", "4e", 0.2513, 0.6673, 0.5527], ["O", "4e", 0.3129, 0.0766, 0.5495], ["O", "4e", 0.3408, 0.0946, 0.9742], ["O", "4e", 0.3552, 0.0828, 0.8085], ["O", "4e", 0.3667, 0.6252, 0.906], ["O", "4e", 0.3951, 0.5078, 0.7624], ["O", "4e", 0.4847, 0.723, 0.3112]], "relaxed_in": "r²SCAN+U (U = 1.7 eV on Mn)", "starting_structure": "a calculated one from the Materials Project"}, "ground_state": {"method": "r²SCAN+U", "program": "dft", "energy_above_hull_meV_per_atom": 0, "magnetic_order": "ferromagnetic", "kind_of_order_is_decided_in_this_method": false}, "notes_on_the_results": {"notes": ["By Löwdin's projections, Mn1's d orbitals hold 4.92 electrons, and dxy + dx²−y² − (dxz + dyz)/2 − dz² is −0.42, with z along the axis of Vzz; Mn2's d orbitals hold 4.91 electrons, and dxy + dx²−y² − (dxz + dyz)/2 − dz² is −0.43, with z along the axis of Vzz. These counts move charge from anions to cations, so they compare only between sites with like neighbours, and to about 0.03 electron. A positive imbalance makes Vzz more positive, but uneven p orbitals, which aren't counted, often outweigh it.", "Where the asymmetry is near 1, Vzz's sign and axis say little.", "The remaining notes are on the crystal's structure and ground state.", "The magnetic order is undecided, since the lowest states are too close to rank with confidence.", "The gap depends on the order: in r²SCAN+U and on the same k-points, another state, with opposed spins and no net moment, has a gap that is 0.20 eV wider.", "The electrons with a U may settle in several states, and this is the lowest that a search found in this cell."]}, "run_times": {"this_property": ["r²SCAN+U single point with electric field gradients (68 atoms, 64 k-points, spin-polarised): 3.5 min on 16 vCPUs (AMD EPYC).", "r²SCAN+U single point (68 atoms, 64 k-points, spin-polarised): 4.7 min on 16 vCPUs (AMD EPYC).", "Together these used 2.2 vCPU-hours."]}}